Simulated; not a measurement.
{"formula": "MnAu6Sn", "space_group": "P4/mmm", "property": "plasma frequency and Fermi velocity", "method": {"name": "r²SCAN", "program": "The DFT code and BoltzTraP2 26.3.1", "known_error": "In our tests on 28 metals, its plasma frequencies missed the measured ones by 13% in the median and were mostly too high, most of all in the magnets Fe and FeSn, at 1.7 and 2.6 times the measured."}, "notes": ["BoltzTraP2 interpolated the bands from 5974 irreducible k-points. The sums over the Fermi surface are at 300 K, without spin–orbit coupling, averaged over magnetic domains. The plasma frequency is Drude's, unscreened. All electrons are taken to have one mean free path λ, which isn't calculated. Correlations that make electrons heavier are left out.", "These are the figures of the magnetic order that is given, and can change much with that order.", "The remaining notes are on the crystal's structure and ground state.", "r²SCAN can give a metal moments that are too large, or that the real one lacks, and can choose the wrong order."], "structure": {"cell": {"a": 4.128, "c": 8.482}, "sites": [["Mn", "1a", 0, 0, 0], ["Au", "1c", 0.5, 0.5, 0], ["Au", "1d", 0.5, 0.5, 0.5], ["Au", "4i", 0, 0.5, 0.2349], ["Sn", "1b", 0, 0, 0.5]], "relaxed_in": "r²SCAN", "starting_structure": "a calculated one from the Alexandria database"}, "values": {"plasma_frequency_eV": 5.38, "rms_fermi_velocity_1e5_m_per_s": 7.64, "resistivity_times_mean_free_path_1e-16_ohm_m2": 13.6, "lowest_plasma_frequency_eV": 4.99, "highest_plasma_frequency_eV": 5.57, "resistivity_times_mean_free_path_along_best_axis_1e-16_ohm_m2": 12.8, "resistivity_times_mean_free_path_along_worst_axis_1e-16_ohm_m2": 15.5}, "ground_state": {"method": "r²SCAN", "program": "dft", "energy_above_hull_meV_per_atom": 77, "magnetic_order": "antiferromagnetic"}, "notes_on_the_results": {"notes": ["The plasma frequency is 5.57 eV in the ab plane and 4.99 along c, with a root mean square of 5.38. On their own k-mesh, these sums have 0.34 states per eV and atom at the Fermi level.", "The resistivity times λ is 12.8 × 10⁻¹⁶ Ω m² in the ab plane and 15.5 along c, with a harmonic mean of 13.6."]}, "run_times": {"this_property": ["r²SCAN single point with band energies, 38 runs (16 atoms, 288 k-points, spin-polarised): from 31 s (bands at 60 k-points) to 4.8 min (bands at 320 k-points) on 16 vCPUs, summing to 58 min.", "BoltzTraP2, band interpolation and Boltzmann transport, 5 runs (16 atoms, 14 bands): from 6 s (60 irreducible k-points) to 30 s (2,176 irreducible k-points) on 4 vCPUs (AMD EPYC), summing to 63 s.", "BoltzTraP2, band interpolation and Boltzmann transport (16 atoms, 14 bands, 5,974 irreducible k-points): 1.7 min on 32 vCPUs (AMD EPYC).", "Together these used 16 vCPU-hours."]}}